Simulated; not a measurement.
{"formula": "La3InTe2", "space_group": "Immm", "property": "band gap", "method": {"name": "HSE06, without phonons or spin–orbit coupling, but for the values that name the coupling", "program": "dft", "known_error": "In our tests HSE06 closed several narrow gaps, of up to 0.3 eV, and an optical one of 0.75 eV. A zero can also be false where the real crystal has a lower symmetry."}, "notes": ["The calculation keeps the crystal's symmetry, so it could miss a gap that needs orbitals or charges to order, or atoms to pair."], "values": {"band_gap_eV": 0.0, "band_gap_with_spin_orbit_eV": 0.0}, "structure": {"cell": {"a": 4.497, "b": 6.496, "c": 14.111}, "sites": [["La", "2a", 0, 0, 0], ["La", "4i", 0, 0, 0.3338], ["In", "2d", 0.5, 0, 0.5], ["Te", "4j", 0.5, 0, 0.1677]], "relaxed_in": "r²SCAN+rVV10", "starting_structure": "a calculated one from the Alexandria database"}, "ground_state": {"method": "r²SCAN+rVV10", "program": "dft", "energy_above_hull_meV_per_atom": 26, "band_gap_eV": 0.0, "band_gap_with_spin_orbit_eV": 0.0, "magnetic_order": "none"}, "notes_on_the_results": {"notes": ["When HSE06 is made self-consistent with spin–orbit coupling, there is still no gap."]}, "run_times": {"this_property": ["HSE06 single point with band energies (6 atoms, 72 k-points, bands at 9 k-points): 89 s on 16 vCPUs (AMD EPYC).", "r²SCAN+SOC single point with band energies (6 atoms, 135 k-points, with a search for the band edges over many further k-points): 21 s on 16 vCPUs (AMD EPYC).", "HSE06+SOC single point with band energies (6 atoms, 72 k-points, bands at 4 k-points): 2.6 min on 16 vCPUs (AMD EPYC).", "r²SCAN single point, 2 runs (6 atoms): 6 s (48 k-points) and 23 s (480 k-points) on 4 vCPUs (AMD EPYC).", "r²SCAN single point with band energies (6 atoms, 240 k-points, bands at 193 k-points): 9 s on 16 vCPUs (AMD EPYC).", "Together these used 75 vCPU-minutes."]}}